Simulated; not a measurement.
{"step": "Si3H8* → SiH3SiHSiH3* + H*", "covered_by": "Br*, 12 in the cell, or 8.8 a nm²", "face": "C54-TiSi₂(111)", "about": "Part of a network of reactions for the thermal atomic layer deposition of TiSi2 on itself. The slab was cut from the crystal at rev-vdW-DF2's lattice (a = 4.805, b = 8.267, c = 8.541 Å), and is 6.9 Å thick, with its lowest 42% of atoms held and Si outermost. In rev-vdW-DF2 it had the lowest surface energy of 26 endings of 9 low-index faces that aren't polar, each in its smallest cell, at chemical potentials midway between those of the film's equilibria with its two neighbouring solids. In rev-vdW-DF2's tests of this slab with Cl, CO and an adatom, a finer k-mesh than the energies' moved an energy of adsorption by up to 0.01 eV (1.1%), a wider cell (where the site was the same) by 0.006 eV (0.5%), and more held layers by 0.04 eV (3.5%), where the percentages are of those energies' mean size. The film is taken to be this form of the crystal, though it may grow in another, or be amorphous.", "method": "Plane-wave PAW DFT in our DFT code. rev-vdW-DF2 made the structures and vibrations, from starts that learned potentials proposed, and r²SCAN+rVV10, optB88-vdW and RPBE are single points on those structures. optB88-vdW is close kin to rev-vdW-DF2, so their agreement shows little. RPBE has no dispersion, so it binds large fragments too weakly, to the slab and to each other. A star marks what is adsorbed. Energies are electronic, with no zero-point energy unless they say so. PET-MAD ran with D3 dispersion. The slab is Ti24Si48, with its lowest 30 atoms held, in a cell of 1.36 nm² by 25 Å, with a dipole correction. Its k-mesh is 2×2 shifted for structures and 3×3 for energies, which are extrapolated from a Gaussian smearing of 0.2 eV. Each energy had a search for lower electronic states. rev-vdW-DF2's also tested for a magnet, and the other methods have spin only where it found one. In a bond or a structure the slab's atoms are marked (s) and the layer's (l), and z is from the slab's highest atom under the layer alone. Atoms count as bonded within 1.22 times the sum of their covalent radii plus 0.1 Å, and hollows of different stacking aren't told apart. Wavenumbers are with the slab held still, so by the reduced mass the stretch of a bond to one of its atoms is too low, by up to about half where that atom is much the lighter. The layer is held still too, so the stretch of a heavy atom's bond to one of its light atoms can be several times too low. The layer's copies are spectators, and whatever the equation names is added to them. Every structure has that same count, which stay whole on the slab but are arranged anew, and its energy is taken against the layer alone, as its own search arranged it, which needn't be the lowest way. What is added can squeeze the spectators into the rest of a small cell, which can cost more than on a wide face at this coverage. Only a metal atom that is added, bare or in a complex, may bond to spectators, and not if one of its ligands is their like. Any other bond to one counts as another species, and so as another step. Whether such a layer would form, or last at a process's temperature, isn't tested here. Each reactant and product is at its lowest found, in a cell of its own with the whole layer. But Si3H8* was sought by landing the free molecule, so a lower form may lie behind a barrier. A path may pass through such a form, and the values still count from the given one.", "the_layer_alone_in_rev-vdW-DF2": {"copies_by_their_bonds": {"Br to 1 Si and 1 Ti": 5, "Br to 1 Si": 4, "Br to 1 Si and 2 Ti": 2, "Br to 2 Si and 1 Ti": 1}, "it_rebuilds_the_face": "It moves atoms of the slab by up to about 1.8 Å."}, "search": "The learned potential PET-MAD began 18 scans and 40 guesses with the bonds half made, tried tops in 112 further arrangements of the spectators, and refined the lowest. A further search put DFT's top on the clean face among the spectators. DFT tried only the lowest few paths, and a lower one may exist. Moves between sites, of the spectators too, are taken to be faster than the step.", "known_errors": ["Against 15 barriers of small molecules on Ru, Rh, Ir and NiAl, derived from measurements (three are those of functionals that match molecular beams, one of them RPBE), the mean absolute error was 0.41 eV (46% of the mean size) in rev-vdW-DF2, 0.50 (55%) in r²SCAN+rVV10, 0.35 (39%) in optB88-vdW and 0.16 (18%) in RPBE. On average rev-vdW-DF2 put the 7 from the gas 0.56 eV (77%) too low, the 5 splittings on the surface 0.29 eV (31%) too low and the 3 recombinations 0.28 eV (22%) too high. In rev-vdW-DF2, 29 differences between them of over 0.2 eV (0.87 on average) were 58% off, and 86% had the right sign. So rev-vdW-DF2 missed our pass mark (0.2 eV and 25%, with differences under 50% off and 85% right in sign). RPBE met it. Trends between faces are barely tested. No measured case had a halogen, a precursor or a large ligand, or was on Mo or a silicide.", "That check is of clean faces. Among spectators only two values were checked, water's binding among O on Ru and CO's barrier to burning among O on Rh (with 0.44 of a layer, against the measured 0.5), and the mean absolute error was 0.18 eV (20% of the mean size) in rev-vdW-DF2, 0.33 (37%) in r²SCAN+rVV10, 0.18 (21%) in optB88-vdW and 0.27 (30%) in RPBE. These are too few for a pass.", "A lower arrangement may exist. A fragment that is no step's reactant has seldom had such a start.", "Of 161 random states and tops on covered faces, a search twice as long from another seed found one lower by over 0.1 eV for 29 (18%), by 1.12 eV at most, and only a higher one for 25. It found one for 1 of the 2 that had none.", "In 14 random cases with no spin in the narrower cells, VASP's r²SCAN+rVV10 gave the saddles' heights over their two ends within 0.008 eV of this program's on average (1.0% of their mean size), and 0.04 eV at worst."], "outcome": "The top is a saddle that was converged on DFT's forces, with a negative curvature along its mode. DFT relaxations from its two sides gave the structures before and after it. Those could stop at 0.05 eV/Å, so either may be a shelf and no true minimum.", "top_above_the_free_molecule_eV": {"covered": {"r²SCAN+rVV10": 1.07, "optB88-vdW": 0.96, "RPBE": 2.74, "signs": "agree"}, "clean": {"rev-vdW-DF2": -0.74, "r²SCAN+rVV10": -0.76, "optB88-vdW": -0.71, "RPBE": 0.25}}, "top_above_the_products_eV": {"covered": {"r²SCAN+rVV10": 1.62, "optB88-vdW": 1.54, "RPBE": 1.93}, "clean": {"rev-vdW-DF2": 0.42, "r²SCAN+rVV10": 0.4, "optB88-vdW": 0.43, "RPBE": 0.32}}, "rise_of_the_top_from_the_clean_face_eV": {"r²SCAN+rVV10": 1.83, "optB88-vdW": 1.67, "RPBE": 2.49, "signs": "agree"}, "rates": {"about": "By transition-state theory, at kT/h over the highest in free energy of the top and the two sides, with no tunnelling, diffusion or count of equivalent paths. Where two fragments meet, a constant is per site, and is to be multiplied by both coverages. The adsorbate's atoms vibrate harmonically on a rigid slab, with imaginary modes and those under 50 cm⁻¹ raised to that, which understates the entropy of what is loosely bound. They leave out the layer's own vibrations and the entropy of its arrangements. The reactants apart have no energy here, so no rise to them is counted.", "°C": [200, 300, 400], "backward": {"rev-vdW-DF2_zero_point_change_to_the_top_eV": -0.08, "rev-vdW-DF2_prefactor_over_the_top_at_300_°C_per_s": "8.8e+12", "log10_rate_constant_per_s": {"rev-vdW-DF2": [-2.8, 0.0, 2.0], "r²SCAN+rVV10": [-3.6, -0.6, 1.5], "optB88-vdW": [-2.7, 0.1, 2.1], "RPBE": [-6.9, -3.3, -0.9], "range": [4.2, 3.4, 3.0], "range_without_RPBE": [0.9, 0.7, 0.6]}}}, "in_rev-vdW-DF2": {"apart": {"H*": "H to 1 Si and 1 Ti", "SiH3SiHSiH3*": "Si to 1 Si"}, "along_the_path": {"before": {"eV_against_the_top_on_the_structures_mesh": -1.19, "parting_Si5–H7_Å": 1.52, "bonded": "no bond to the slab"}, "top": {"eV_against_the_top_on_the_structures_mesh": 0.0, "parting_Si5–H7_Å": 2.03, "bonded": "Si to 1 Si; H to 1 Si"}, "after": {"eV_against_the_top_on_the_structures_mesh": -0.91, "parting_Si5–H7_Å": 3.43, "bonded": "Si to 1 Si; H to 1 Si and 2 Ti"}}, "at_the_top": {"bonds_to_the_slab_Å": {"Si5–Si(s)": [2.58], "H7–Si(s)": [1.58]}, "own_bonds_Å": {"Si1–H2": 1.5, "Si1–H3": 1.5, "Si1–H4": 1.49, "Si1–Si5": 2.37, "Si5–H6": 1.5, "Si5–Si8": 2.36, "Si8–H9": 1.49, "Si8–H10": 1.5, "Si8–H11": 1.49}, "bader_charge_e": -0.29, "bader_charges_e": {"Si1": 2.02, "Si5": 0.65, "Si8": 2.02}, "work_function_eV": {"the_layer_alone": 5.2, "with_it": 5.07}, "wavenumbers_cm-1": "826i 63 66 89 100 116 135 152 184 284 373 411 426 467 501 522 529 654 688 822 846 905 907 913 917 1598 2100 2127 2130 2145 2151 2159 2172", "to_the_nearest_spectators_Å": ["H7–Br(l) 2.22", "H7–Br(l) 2.99", "Si5–Br(l) 3.37"], "structure_Å": "Si1 0.00 0.00 2.69; H2 1.09 0.24 3.69; H3 -1.31 0.38 3.30; H4 0.25 0.83 1.48; Si5 -0.02 -2.30 2.14; H6 -1.37 -2.89 2.46; H7 -0.18 -3.53 0.54; Si8 1.51 -3.44 3.53; H9 1.11 -4.86 3.74; H10 1.43 -2.71 4.84; H11 2.92 -3.37 3.05; Si(s) 0.12 -2.32 -0.44; Br(l) 0.08 -5.71 0.88; Br(l) -3.02 -4.35 0.08; Br(l) 2.84 -0.88 1.07"}}, "notes": ["In rev-vdW-DF2 the reactant's state has a rearranged layer and slab, which by themselves lie 0.73 eV below those against which the top is taken. The path wasn't joined to it, so no energy or rate is taken from that state.", "On the clean face, the Si–H distance is already 1.94 Å in the minimum before the saddle, which is past what counts as a bond.", "Where a top lies below the reactants or the products, the barrier is only the rise to the higher of those."], "doubts": ["Some of these results are doubtful; see the notes after them."], "notes_on_the_results": {"doubts": ["H*, with the layer, moves an atom of the slab by about 2.14 Å, so it doesn't simply lie on the face as that was cut.", "SiH3SiHSiH3*, with the layer, moves an atom of the slab by about 2.33 Å, so it doesn't simply lie on the face as that was cut.", "The top, with the layer, moves an atom of the slab by about 1.8 Å, so it doesn't simply lie on the face as that was cut.", "The layer itself may not last. In rev-vdW-DF2 a structure of it in which one of the slab's atoms left its site lay 0.65 eV lower, and was set aside."]}, "run_times": ["a search for a fragment's layers with the learned potential PET-MAD (96 atoms): 2,700 s on 16 vCPUs (AMD EPYC).", "anneals by molecular dynamics, and relaxations with a learned potential, and not DFT (84 atoms): 110 s on one shared H100.", "relaxations with a learned potential, and not DFT (84 atoms): 3 s on one shared H100.", "rev-vdW-DF2 relaxation of a slab in our DFT code, 5 runs (84 atoms): 79 to 186 s each on 16 vCPUs (AMD EPYC, Intel Xeon).", "rev-vdW-DF2 single point on a slab in our DFT code, with a search for lower electronic states, 4 runs (84 to 95 atoms): 20 to 773 s each on 16 vCPUs (AMD EPYC, Intel Xeon).", "a search for a fragment's poses with the learned potential PET-MAD (83 atoms): 1,193 s on 16 vCPUs (AMD EPYC).", "a search for a step's saddles with the learned potential PET-MAD, 3 runs (83 to 95 atoms): 1,219 to 1,864 s each on 16 vCPUs (AMD EPYC).", "a search for a fragment's poses among spectators with the learned potential PET-MAD (95 atoms): 985 s on 16 vCPUs (Intel Xeon).", "rev-vdW-DF2 search for a saddle and its ends in our DFT code, with the learned potential PET-MAD choosing the steps, 2 runs (95 atoms): 645 to 1,749 s each on 16 vCPUs (AMD EPYC, Intel Xeon).", "r²SCAN+rVV10 single point on a slab in our DFT code, with a search for lower electronic states, 2 runs (84 to 95 atoms): 221 to 339 s each on 16 vCPUs (Intel Xeon).", "optB88-vdW single point on a slab in our DFT code, with a search for lower electronic states, 2 runs (84 to 95 atoms): 116 to 135 s each on 16 vCPUs (Intel Xeon).", "RPBE single point on a slab in our DFT code, with a search for lower electronic states, 2 runs (84 to 95 atoms): 39 to 41 s each on 16 vCPUs (AMD EPYC).", "rev-vdW-DF2 force constants of an adsorbate by finite differences in our DFT code, 2 runs (95 atoms): 437 to 445 s each on 16 vCPUs (AMD EPYC)."]}